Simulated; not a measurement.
{"formula": "Sc4Ni2PdIn", "space_group": "R-3m", "property": "relaxed structure and formation energy", "method": {"name": "r²SCAN", "program": "dft", "known_error": "On alloys and other crystals with few anions or none in our tests, it missed measured formation enthalpies by 0.05 eV per atom and volumes by 1.5% on average. Its competing phases and elements may have used any of our builds. Put on one zero, their energies agreed within 0.13 meV per atom in nine of ten, but about one magnetic run in fifty ended in another state."}, "notes": ["A learned potential took the relaxation's first steps, and DFT finished it. No distortion of lower symmetry was looked for, except any that an order of spins or orbitals brings, so the crystal may be unstable against one.", "The hull is built from a list of measured and predicted phases of these elements, in the same method. Most of those were relaxed by a learned potential and then loosely by DFT, which in a few left the potential's cell as it was.", "In our tests the cohesive energies of 22 transition metals missed by 0.4 eV per atom on average, and a compound carries its elements' errors in proportion.", "The states at the Fermi level are averaged over about 0.1 eV.", "A label such as Sc1 counts that element's sites, in the structure's order.", "Our list of phases has no other structure of this formula, so none was compared."], "structure": {"cell": {"a": 4.658, "c": 22.881}, "sites": [["Sc", "6c", 0, 0, 0.1184], ["Sc", "6c", 0, 0, 0.3701], ["Ni", "6c", 0, 0, 0.2434], ["Pd", "3a", 0, 0, 0], ["In", "3b", 0, 0, 0.5]], "relaxed_in": "r²SCAN", "before_relaxation": {"source": "a calculated one from the Alexandria database", "space_group": "R-3m", "cell": {"a": 4.687, "c": 23.047}, "sites": [["Sc", "6c", 0, 0, 0.1186], ["Sc", "6c", 0, 0, 0.3704], ["Ni", "6c", 0, 0, 0.2439], ["Pd", "3a", 0, 0, 0], ["In", "3b", 0, 0, 0.5]]}}, "values": {"formation_energy_eV_per_atom": -0.538, "energy_above_hull_meV_per_atom": 75, "cohesive_energy_eV_per_atom": 4.53, "band_gap_eV": 0.0, "states_at_fermi_level_per_eV_per_atom": 0.55, "unenhanced_sommerfeld_coefficient_mJ_per_K2_per_mol_of_atoms": 1.29, "density_g_per_cm3": 6.01, "volume_Å3_per_atom": 17.91, "magnetic_order": "none", "dimensions_of_bonding": 3, "is_polar": false, "nearest_neighbours_Å": {"Sc–Pd": 2.71, "Sc–Ni": 2.77, "Sc–In": 2.91}, "neighbours": {"Sc1": "1 Pd at 2.71 Å, 4 Ni (3 at 2.77 and 1 at 2.86 Å), 3 In at 2.91 Å and 6 Sc (3 at 3.27 and 3 at 3.48 Å)", "Sc2": "3 Pd at 2.82 Å, 4 Ni (1 at 2.90 and 3 at 2.95 Å), 1 In at 2.97 Å and 6 Sc (3 at 3.17 and 3 at 3.27 Å)", "Ni": "8 Sc at 2.77 to 2.95 Å and 3 In at 3.21 Å", "Pd": "8 Sc (2 at 2.71 and 6 at 2.82 Å) [cube]", "In": "8 Sc (6 at 2.91 and 2 at 2.97 Å) and 6 Ni at 3.21 Å"}, "shortest_distances_of_other_pairs_Å": {"Ni–Pd": 3.39}, "lowest_mixture_of_other_formulas": [{"formula": "ScNi", "space_group": "Pm-3m", "share_of_atoms": 0.382, "formation_energy_eV_per_atom": -0.466, "structure_is_from": "the Materials Project"}, {"formula": "Sc5Ni2In4", "space_group": "Pbam", "share_of_atoms": 0.289, "formation_energy_eV_per_atom": -0.594, "structure_is_from": "the Materials Project"}, {"formula": "ScPd", "space_group": "Pm-3m", "share_of_atoms": 0.25, "formation_energy_eV_per_atom": -0.908, "structure_is_from": "the Materials Project"}, {"formula": "Sc8NiIn3", "space_group": "P6_3mc", "share_of_atoms": 0.079, "formation_energy_eV_per_atom": -0.453, "structure_is_by_analogy": true}], "energy_above_that_mixture_meV_per_atom": 75}, "notes_on_the_results": {"notes": ["The formation energy is relative to hcp Sc (ferromagnetic in r²SCAN, unlike the real metal; the moments lower that metal by about 40 meV per Sc atom), ferromagnetic fcc Ni, fcc Pd (ferromagnetic in r²SCAN, unlike the real metal; the moments lower that metal by about 10 meV per Pd atom) and tetragonal In.", "No lower state came from starting with parallel or opposed spins."]}, "run_times": {"relaxation_and_ground_state": ["The learned potential PET-OMat, first guess at the structure, which DFT may not use (8 atoms): 9 s on 4 vCPUs (AMD EPYC).", "r²SCAN single point, 9 runs: from 8 s (8 atoms, 256 k-points, light settings) to 48 s (16 atoms, 128 k-points, spin-polarised, light settings) on 4 vCPUs, summing to 3.2 min.", "r²SCAN single point, 2 runs (16 atoms, 128 k-points, spin-polarised, light settings): 17 to 28 s each on 16 vCPUs.", "r²SCAN relaxation (8 atoms, 256 k-points, 4 steps): 17 s on 4 vCPUs (AMD EPYC).", "r²SCAN single point with band energies (8 atoms, 338 k-points, bands at 154 k-points): 19 s on 4 vCPUs (AMD EPYC).", "Together these used 28 vCPU-minutes."]}}